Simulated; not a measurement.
{"formula": "BaCu(CO3)F2", "space_group": "Pbcm", "property": "refractive index and optical absorption", "method": {"name": "r²SCAN by independent particles, moved to HSE06's gap, without excitons, local fields, phonons or spin–orbit coupling", "program": "dft", "known_error": "We have no test on magnets, and in our tests on 54 other crystals with direct gaps over 1.2 eV, it missed the refractive index measured below the gap by 3% on average."}, "notes": ["The onsets share the error of HSE06's gap. In our tests on nine magnetic oxides of copper, HSE06's gap was always wider than the measured one, by 1.4 eV on average.", "Coordinates of k are in the reciprocal axes of the conventional cell.", "The remaining notes are on the crystal's structure and ground state.", "r²SCAN can choose the wrong magnetic order, or give one to a crystal that really has none."], "caution": "Some of these results are doubtful; see the notes after them.", "structure": {"cell": {"a": 4.91, "b": 8.52, "c": 9.536}, "sites": [["Ba", "4c", 0.2262, 0.25, 0], ["Cu", "4d", 0.256, 0.5868, 0.25], ["C", "4d", 0.2908, 0.9166, 0.25], ["O", "4d", 0.1185, 0.803, 0.25], ["O", "4d", 0.2105, 0.0577, 0.25], ["O", "4d", 0.4509, 0.3847, 0.25], ["F", "8e", 0.2604, 0.5854, 0.0495]], "relaxed_in": "r²SCAN", "starting_structure": "a measured one from the Crystallography Open Database"}, "values": {"refractive_index_at_long_wavelengths": 1.66, "electronic_permittivity": 2.77, "refractive_index_at_589_nm": 1.68, "refractive_index_at_589_nm_by_polarisation": {"along a": 1.68, "along b": 1.76, "along c": 1.6}, "birefringence_at_long_wavelengths": 0.144, "birefringence_at_589_nm": 0.163, "abbe_number": 46, "onset_of_direct_absorption_at_1_per_μm_eV": 4.0, "onset_above_band_gap_eV": 0.01, "onset_of_direct_absorption_at_10_per_μm_eV": 5.64, "direct_absorption_at_589_nm_per_μm": 0, "efficiency_of_an_ideal_solar_cell_0.5_μm_thick_by_direct_absorption_percent": 0.0}, "ground_state": {"method": "r²SCAN", "program": "dft", "energy_above_hull_meV_per_atom": 0, "magnetic_order": "ferromagnetic", "kind_of_order_is_decided_in_this_method": false}, "notes_on_the_results": {"notes": ["Every transition is moved up by 2.74 eV, which makes the least direct gap 3.99 eV, as in HSE06. That is also its band gap.", "The transition across r²SCAN's least direct gap, at the zone-boundary point k = (0.5, 0, 0), is weak: its Kane energy 2|p|²/m is 0.03 eV, as a mean over polarisations (0.08 along a, 0.00 along b and 0.00 along c). Several states lie at each end, and the Kane energy is summed over those at one end. No transition at that point up to 3.0 eV higher has a mean Kane energy of 1 eV.", "Some polarisation reaches 1 per μm at 3.99 eV, and each has done so by 5.89 eV. But they don't all reach it at once until 6.46 eV. By axis, it is first reached at 3.99 eV along a, 4.06 eV along b and 5.88 eV along c.", "Up to 11 eV, the mean ε₂, smoothed, has 7 peaks, of which the lowest in energy and the most prominent are 0.66 at 4.3 eV, 0.65 at 6.1 eV, 1.5 at 8.4 eV and 3.9 at 10.7 eV.", "The mean indices, the absorption, its onsets and the efficiency are from n and k averaged over the three principal polarisations, whose permittivities are the eigenvalues of the complex tensor. The electronic permittivity is the mean of those eigenvalues in the static limit, and so needn't be the mean index squared.", "The shift exceeds the gap that it corrects, so the strength of the absorption near the edge is uncertain. Where that absorption is strong, the index is uncertain too, even at long wavelengths. In a magnet one shift for all transitions is crude, and those within an ion's own shell, which colour many such crystals, are missing. Local fields, which are strong in a molecule or a molecular ion, would lower the index most along its bonds, and can halve the birefringence, though they hardly changed a carbonate's.", "The remaining notes are on the crystal's structure and ground state.", "The magnetic order is undecided, since the lowest states are too close to rank with confidence.", "Without a U, the gap in r²SCAN of a compound with moments on an open d shell can be several times too narrow."]}, "run_times": {"this_property": ["HSE06 single point with band energies (32 atoms, 45 k-points, bands at 2 k-points, spin-polarised): 4.4 min on 32 vCPUs (AMD EPYC).", "r²SCAN single point with independent-particle optics, 2 runs (32 atoms, 108 k-points, spin-polarised): 56 s (1 k-point for the optics, 61 empty bands) and 19 min (109 empty bands) on 16 vCPUs (AMD EPYC).", "Together these used 7.6 vCPU-hours."]}}